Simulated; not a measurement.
{"series": "Adatoms on Pt(111) under 1.5% of biaxial compression", "what_changes": "the adatom", "about": "These values are gathered from the members' own records, and the series may have further members that aren't given here. A pair of members is compared in the methods that have both. The methods disagree on it if two put it in opposite orders, each by more than any stated margin, and it's otherwise too close to tell if one is within that margin. Signs are counted likewise. A percentage is null where the mean size is within the margin. Agreement between methods doesn't show that they're right.", "quantities": [{"quantity": "barrier for hopping, in the easiest direction, in eV", "methods_and_checks": ["Plane-wave PAW in the DFT code. Sites and paths were searched on a learned potential that was corrected to each member's first method, and were converged in every semilocal one, while any hybrid's values are single points. A barrier for hopping is the highest saddle on the lowest route that was found from the adatom's lowest site to a copy of it, less that site's energy. On flat faces, mostly of metals, r²SCAN+rVV10's barriers have a median error of 26% against 87 measurements, which misses our mark of 20%. No strained, capped, alloyed or partly covered metal was among them."], "members": [{"member": "Al", "note": "Its own record lists a doubt.", "r²SCAN+rVV10": 0.248, "PBEsol": 0.224, "RPBE": 0.214}, {"member": "Ti", "note": "Its own record lists a doubt.", "r²SCAN+rVV10": 0.221, "PBEsol": 0.243, "RPBE": 0.21}, {"member": "Mn", "note": "Its own record lists a doubt.", "r²SCAN+rVV10": 0.151, "PBEsol": 0.151, "RPBE": 0.137}, {"member": "Co", "note": "Its own record lists a doubt.", "r²SCAN+rVV10": 0.182, "PBEsol": 0.223, "RPBE": 0.17}, {"member": "Ni", "note": "Its own record lists a doubt.", "r²SCAN+rVV10": 0.244, "PBEsol": 0.243, "RPBE": 0.216}, {"member": "Cu", "note": "Its own record lists a doubt.", "r²SCAN+rVV10": 0.183, "PBEsol": 0.182, "RPBE": 0.154}, {"member": "Mo", "note": "Its own record lists a doubt.", "r²SCAN+rVV10": 0.202, "PBEsol": 0.288, "RPBE": 0.274}, {"member": "Ru", "note": "Its own record lists a doubt.", "r²SCAN+rVV10": 0.201, "PBEsol": 0.222, "RPBE": 0.2}, {"member": "Ag", "note": "Its own record lists a doubt.", "r²SCAN+rVV10": 0.113, "PBEsol": 0.118, "RPBE": 0.09}, {"member": "Ta", "note": "Its own record lists a doubt.", "r²SCAN+rVV10": 0.153, "PBEsol": 0.178, "RPBE": 0.152}, {"member": "W", "note": "Its own record lists a doubt.", "r²SCAN+rVV10": 0.281, "PBEsol": 0.267, "RPBE": 0.264}, {"member": "Ir", "note": "Its own record lists a doubt.", "r²SCAN+rVV10": 0.249, "PBEsol": 0.283, "RPBE": 0.271}, {"member": "Pt", "note": "Its own record lists a doubt.", "r²SCAN+rVV10": 0.342, "PBEsol": 0.313, "RPBE": 0.292}, {"member": "Au", "note": "Its own record lists a doubt.", "r²SCAN+rVV10": 0.184, "PBEsol": 0.181, "RPBE": 0.147}], "agreement": {"margin": 0.02, "all methods": {"on_each_member's_sign": {"agree": 14, "disagree": 0}, "on_each_pair's_order": {"agree": 57, "disagree": 3, "too_close_to_tell": 31}}, "PBEsol against r²SCAN+rVV10": {"on_each_member's_sign": {"agree": 14, "disagree": 0}, "on_each_pair's_order": {"agree": 62, "disagree": 3, "too_close_to_tell": 26}, "mean_difference": 0.0116, "mean_absolute_difference_as_percent_of_the_mean_size": 10.4, "mean_absolute_difference_in_changes_between_members_as_percent_of_their_mean_size": 49.2}, "RPBE against r²SCAN+rVV10": {"on_each_member's_sign": {"agree": 14, "disagree": 0}, "on_each_pair's_order": {"agree": 60, "disagree": 2, "too_close_to_tell": 29}, "mean_difference": -0.0116, "mean_absolute_difference_as_percent_of_the_mean_size": 11.9, "mean_absolute_difference_in_changes_between_members_as_percent_of_their_mean_size": 46.3}}}, {"quantity": "adsorption energy, in eV", "methods_and_checks": ["Plane-wave PAW in the DFT code. Sites and paths were searched on a learned potential that was corrected to each member's first method, and were converged in every semilocal one, while any hybrid's values are single points. An adsorption energy is from the clean slab and the free atom, and is negative where the atom binds. Against 26 measured adsorption energies of metal atoms, nearly all on metals, r²SCAN+rVV10's median error is 26% (0.53 eV; always guessing the measured median gives 15%), and it binds too strongly in 21. That misses our mark of 10%."], "members": [{"member": "Al", "note": "Its own record lists a doubt.", "r²SCAN+rVV10": -5.215, "PBEsol": -5.115, "RPBE": -4.363}, {"member": "Ti", "note": "Its own record lists a doubt.", "r²SCAN+rVV10": -6.543, "PBEsol": -7.252, "RPBE": -6.214}, {"member": "Mn", "note": "Its own record lists a doubt.", "r²SCAN+rVV10": -4.221, "PBEsol": -4.309, "RPBE": -3.477}, {"member": "Co", "note": "Its own record lists a doubt.", "r²SCAN+rVV10": -4.093, "PBEsol": -4.387, "RPBE": -3.333}, {"member": "Ni", "note": "Its own record lists a doubt.", "r²SCAN+rVV10": -4.137, "PBEsol": -4.325, "RPBE": -3.342}, {"member": "Cu", "note": "Its own record lists a doubt.", "r²SCAN+rVV10": -3.657, "PBEsol": -3.531, "RPBE": -2.725}, {"member": "Mo", "note": "Its own record lists a doubt.", "r²SCAN+rVV10": -4.171, "PBEsol": -5.131, "RPBE": -4.002}, {"member": "Ru", "note": "Its own record lists a doubt.", "r²SCAN+rVV10": -4.656, "PBEsol": -5.104, "RPBE": -3.907}, {"member": "Ag", "note": "Its own record lists a doubt.", "r²SCAN+rVV10": -3.001, "PBEsol": -2.833, "RPBE": -2.057}, {"member": "Ta", "note": "Its own record lists a doubt.", "r²SCAN+rVV10": -8.076, "PBEsol": -8.498, "RPBE": -7.236}, {"member": "W", "note": "Its own record lists a doubt.", "r²SCAN+rVV10": -6.01, "PBEsol": -6.72, "RPBE": -5.568}, {"member": "Ir", "note": "Its own record lists a doubt.", "r²SCAN+rVV10": -4.773, "PBEsol": -5.357, "RPBE": -4.079}, {"member": "Pt", "note": "Its own record lists a doubt.", "r²SCAN+rVV10": -4.718, "PBEsol": -4.877, "RPBE": -3.76}, {"member": "Au", "note": "Its own record lists a doubt.", "r²SCAN+rVV10": -3.248, "PBEsol": -3.117, "RPBE": -2.214}], "agreement": {"margin": 0.02, "all methods": {"on_each_member's_sign": {"agree": 14, "disagree": 0}, "on_each_pair's_order": {"agree": 81, "disagree": 7, "too_close_to_tell": 3}}, "PBEsol against r²SCAN+rVV10": {"on_each_member's_sign": {"agree": 14, "disagree": 0}, "on_each_pair's_order": {"agree": 81, "disagree": 7, "too_close_to_tell": 3}, "mean_difference": -0.288, "mean_absolute_difference_as_percent_of_the_mean_size": 7.6, "mean_absolute_difference_in_changes_between_members_as_percent_of_their_mean_size": 28.5}, "RPBE against r²SCAN+rVV10": {"on_each_member's_sign": {"agree": 14, "disagree": 0}, "on_each_pair's_order": {"agree": 86, "disagree": 4, "too_close_to_tell": 1}, "mean_difference": 0.732, "mean_absolute_difference_as_percent_of_the_mean_size": 15.4, "mean_absolute_difference_in_changes_between_members_as_percent_of_their_mean_size": 18.5}}}]}